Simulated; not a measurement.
{"formula": "Y2Pd2Pt4Si", "space_group": "I4/mmm", "property": "plasma frequency and Fermi velocity", "method": {"name": "r²SCAN", "program": "The DFT code and BoltzTraP2 26.3.1", "known_error": "In our tests on 28 metals, its plasma frequencies missed the measured ones by 13% in the median and were mostly too high, most of all in the magnets Fe and FeSn, at 1.7 and 2.6 times the measured."}, "notes": ["BoltzTraP2 interpolated the bands from 834 irreducible k-points. The sums over the Fermi surface are at 300 K, without spin–orbit coupling. The plasma frequency is Drude's, unscreened. All electrons are taken to have one mean free path λ, which isn't calculated. Correlations that make electrons heavier are left out."], "values": {"plasma_frequency_eV": 3.85, "rms_fermi_velocity_1e5_m_per_s": 4.88, "resistivity_times_mean_free_path_1e-16_ohm_m2": 17.8, "lowest_plasma_frequency_eV": 3.49, "highest_plasma_frequency_eV": 4.02, "resistivity_times_mean_free_path_along_best_axis_1e-16_ohm_m2": 16.9, "resistivity_times_mean_free_path_along_worst_axis_1e-16_ohm_m2": 19.9}, "structure": {"cell": {"a": 6.102, "c": 8.559}, "sites": [["Y", "4d", 0, 0.5, 0.25], ["Pd", "4e", 0, 0, 0.272], ["Pt", "8h", 0.2682, 0.2682, 0], ["Si", "2a", 0, 0, 0]], "relaxed_in": "r²SCAN", "starting_structure": "a calculated one from the Alexandria database"}, "ground_state": {"method": "r²SCAN", "program": "dft", "energy_above_hull_meV_per_atom": 72, "magnetic_order": "none"}, "notes_on_the_results": {"notes": ["The plasma frequency is 4.02 eV in the ab plane and 3.49 along c, with a root mean square of 3.85. On their own k-mesh, these sums have 0.42 states per eV and atom at the Fermi level.", "The resistivity times λ is 16.9 × 10⁻¹⁶ Ω m² in the ab plane and 19.9 along c, with a harmonic mean of 17.8."]}, "run_times": {"this_property": ["r²SCAN single point with band energies (9 atoms, 7×7×7 k-mesh, bands at 59 k-points): 27 s on 4 vCPUs (Intel Xeon).", "r²SCAN single point with band energies, 6 runs (9 atoms, 7×7×7 k-mesh): from 8 s (bands at 126 k-points) to 53 s (bands at 834 k-points) on 16 vCPUs, summing to 1.8 min.", "BoltzTraP2, band interpolation and Boltzmann transport, 4 runs (9 atoms): from 6 s (5 bands, 288 irreducible k-points) to 13 s (6 bands, 834 irreducible k-points) on 4 vCPUs, summing to 36 s.", "Together these used 33 vCPU-minutes."]}}